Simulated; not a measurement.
{"series": "Core levels of anatase TiO₂(001)", "what_changes": "how the surface is ended", "about": "These values are gathered from the members' own records, and the series may have further members that aren't given here. A pair of members is compared in the methods that have both. The methods disagree on it if two put it in opposite orders, each by more than any stated margin, and it's otherwise too close to tell if one is within that margin. Signs are counted likewise. A percentage is null where the mean size is within the margin. Agreement between methods doesn't show that they're right.", "quantities": [{"quantity": "shift from the substrate's own line, of a top atom of the substrate's anion, in eV", "methods_and_checks": ["Plane-wave PAW DFT in VASP 6.6.1, as the difference of total energies with and without a core hole, corrected on a surface for the hole's periodic images. Each functional takes the same structure, which r²SCAN+rVV10 in our DFT code relaxed, mostly from a learned potential's proposal. Each element's binding energies are tied to one measured line, so the functionals' agreement on their size shows little, and it's their changes between members that test them. The runs have a frozen core, and on our test molecules r²SCAN's 2p shifts of Al, Si, P and S were on average 6 to 7% larger than all-electron PySCF's, by up to 0.6 eV, and some metals' were off by as large a share or more. A small shift whose initial- and final-state parts nearly cancel can be off by a larger one. A member with unlike atoms of an element gives the sort that its note names. Unless the quantity names an element, that atom can be of another element from one member to the next, as the one that binds comes first. Outside metals each face has its own zero, its vacuum level, so a change of binding energy between faces includes that of their potentials, and spectra wouldn't show it as it stands. Members can differ in their site and coverage, and their own records have the known errors."], "members": [{"member": "bare anatase TiO₂(001)", "note": "1s of O bonded to 2 Ti; its own record has a doubt", "r²SCAN": -0.62, "HSE06": -0.65, "PBEsol": -0.59}, {"member": "fluorinated anatase TiO₂(001), with 4.7 terminal F per nm²", "note": "1s of O bonded to 2 Ti; its sort is unchecked against measurements", "r²SCAN": 0.14, "HSE06": 0.09, "PBEsol": 0.16}, {"member": "hydroxylated anatase TiO₂(001), with 4.7 terminal OH per nm²", "note": "1s of O bonded to H and Ti; the mean of 3 at 0.52 and 3 at 1.32 in r²SCAN", "r²SCAN": 0.92, "HSE06": 0.85, "PBEsol": 0.88}], "agreement": {"margin": 0.1, "all methods": {"on_each_member's_sign": {"agree": 2, "disagree": 0, "too_close_to_tell": 1}, "on_each_pair's_order": {"agree": 3, "disagree": 0}}, "HSE06 against r²SCAN": {"on_each_member's_sign": {"agree": 2, "disagree": 0, "too_close_to_tell": 1}, "on_each_pair's_order": {"agree": 3, "disagree": 0}, "mean_difference": -0.05, "mean_absolute_difference_as_percent_of_the_mean_size": 8.9, "mean_absolute_difference_in_changes_between_members_as_percent_of_their_mean_size": 2.6}, "PBEsol against r²SCAN": {"on_each_member's_sign": {"agree": 3, "disagree": 0}, "on_each_pair's_order": {"agree": 3, "disagree": 0}, "mean_difference": 0.00333, "mean_absolute_difference_as_percent_of_the_mean_size": 5.4, "mean_absolute_difference_in_changes_between_members_as_percent_of_their_mean_size": 4.5}}}, {"quantity": "shift from the substrate's own line, of a top atom of the substrate's cation, metal or semiconductor, in eV", "methods_and_checks": ["Plane-wave PAW DFT in VASP 6.6.1, as the difference of total energies with and without a core hole, corrected on a surface for the hole's periodic images. Each functional takes the same structure, which r²SCAN+rVV10 in our DFT code relaxed, mostly from a learned potential's proposal. Each element's binding energies are tied to one measured line, so the functionals' agreement on their size shows little, and it's their changes between members that test them. The runs have a frozen core, and on our test molecules r²SCAN's 2p shifts of Al, Si, P and S were on average 6 to 7% larger than all-electron PySCF's, by up to 0.6 eV, and some metals' were off by as large a share or more. A small shift whose initial- and final-state parts nearly cancel can be off by a larger one. A member with unlike atoms of an element gives the sort that its note names. Unless the quantity names an element, that atom can be of another element from one member to the next, as the one that binds comes first. Outside metals each face has its own zero, its vacuum level, so a change of binding energy between faces includes that of their potentials, and spectra wouldn't show it as it stands. Members can differ in their site and coverage, and their own records have the known errors."], "members": [{"member": "bare anatase TiO₂(001)", "note": "2p3/2 of Ti bonded to 5 O; its own record has a doubt. Its energy was slow to settle, probably as electrons drifted into a level that the hole pulls down, so every functional's value may include some or all of that transfer.", "r²SCAN": -0.36, "HSE06": -0.47, "PBEsol": -0.32}, {"member": "fluorinated anatase TiO₂(001), with 4.7 terminal F per nm²", "note": "2p3/2 of Ti bonded to F and 4 O; its sort is unchecked against measurements", "r²SCAN": -0.02, "HSE06": -0.1, "PBEsol": 0.02}, {"member": "hydroxylated anatase TiO₂(001), with 4.7 terminal OH per nm²", "note": "2p3/2 of Ti bonded to 5 O", "r²SCAN": -0.29, "HSE06": -0.4, "PBEsol": -0.24}], "agreement": {"margin": 0.1, "all methods": {"on_each_member's_sign": {"agree": 2, "disagree": 0, "too_close_to_tell": 1}, "on_each_pair's_order": {"agree": 2, "disagree": 0, "too_close_to_tell": 1}}, "HSE06 against r²SCAN": {"on_each_member's_sign": {"agree": 2, "disagree": 0, "too_close_to_tell": 1}, "on_each_pair's_order": {"agree": 2, "disagree": 0, "too_close_to_tell": 1}, "mean_difference": -0.1, "mean_absolute_difference_as_percent_of_the_mean_size": 44.8, "mean_absolute_difference_in_changes_between_members_as_percent_of_their_mean_size": 8.8}, "PBEsol against r²SCAN": {"on_each_member's_sign": {"agree": 2, "disagree": 0, "too_close_to_tell": 1}, "on_each_pair's_order": {"agree": 2, "disagree": 0, "too_close_to_tell": 1}, "mean_difference": 0.0433, "mean_absolute_difference_as_percent_of_the_mean_size": 19.4, "mean_absolute_difference_in_changes_between_members_as_percent_of_their_mean_size": 2.9}}}]}